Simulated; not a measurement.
{"formula": "PdPt5Cu4", "space_group": "P4/mmm", "property": "optical response and colour of a metal", "method": {"name": "r²SCAN", "program": "dft", "known_error": "In our tests on 21 metals, its reflectance near 633 nm missed the measured one by 4 percentage points in the median, but by 19 to 28 in copper, TiN and AuAl₂, and in an earlier test by 38 in VN."}, "notes": ["The spectrum is that of independent particles, without local fields or spin–orbit coupling. The free electrons' damping isn't calculated, but taken as 0.1 eV. The transitions between bands are smeared by 0.1 eV, and their lifetimes, which would smooth peaks and dips, are left out.", "A reflectance is a flat surface's at normal incidence, and the colour is that of its mirror reflection in daylight. They and ε are means over polarisations. The film is free-standing and has that mean ε, and the sunlight is AM1.5G. The sphere is far smaller than the wavelength, and a value for a range is a mean over photon energy.", "r²SCAN puts the filled d bands of Cu too high, so any transitions from them begin too low, in a true metal by some tenths of an eV. These are the figures of the magnetic order that is given, and can change much with that order. The plasma energy and colour can be far off if the moments are false.", "The lowest plasmon is taken as the first energy at which ε₁ rises through zero with an ε₂ under 2, or under 5 if that zero is sharp."], "caution": "The crystal's structure or ground state is in some doubt; see the notes after the results.", "values": {"unscreened_plasma_energy_of_free_electrons_eV": 6.48, "least_unscreened_plasma_energy_over_polarisations_eV": 5.53, "polarisation_of_plasmon_and_onset": "across c", "lowest_plasmon_eV": null, "interband_onset_eV": null, "reflectance_percent": {"450 nm": 57, "550 nm": 67, "633 nm": 70, "650 nm": 71}, "permittivity_at_633_nm": {"ε1": -14, "ε2": 18}, "interband_ε2": {"0.5 eV": 76, "0.75 eV": 50, "1 eV": 39, "1.25 eV": 32, "1.5 eV": 25, "2 eV": 18, "3 eV": 12, "5 eV": 4.5}, "plasmonic_quality_−ε1/ε2_at_633_nm": 0.76, "colour_CIELAB": {"L*": 85, "a*": 0, "b*": 8, "C*": 8}, "sunlight_absorbed_by_an_opaque_piece_percent": 28, "daylight_through_a_10_nm_film_percent": 25, "width_of_hyperbolic_range_eV": 0.0, "absorption_of_a_small_sphere_in_water_um2_per_um3": {"400 to 700 nm": 17, "700 to 1350 nm": 3.2}, "mean_interband_ε2_from_800_to_2500_nm": 41}, "structure": {"cell": {"a": 2.743, "c": 18.333}, "sites": [["Pd", "1a", 0, 0, 0], ["Pt", "1d", 0.5, 0.5, 0.5], ["Pt", "2h", 0.5, 0.5, 0.1095], ["Pt", "2h", 0.5, 0.5, 0.3047], ["Cu", "2g", 0, 0, 0.2071], ["Cu", "2g", 0, 0, 0.4024]], "relaxed_in": "r²SCAN", "starting_structure": "a calculated one from the Alexandria database"}, "ground_state": {"method": "r²SCAN", "program": "dft", "energy_above_hull_meV_per_atom": 30, "magnetic_order": "ferromagnetic", "kind_of_order_is_decided_in_this_method": false}, "notes_on_the_results": {"notes": ["The free electrons' plasma energy is 6.48 eV (6.9 across c and 5.5 along c). The plasmon is given for light polarised across c, where the crystal conducts best. That polarisation's ε₁ first rises through zero at 5.47 eV, but with an ε₂ of 4.3 that is too damped to count as a plasmon. With such a loss a zero counts only if its width is under a fifth of its energy, and this one's width is 2.18 eV. That polarisation has no plasmon up to 24 eV.", "Up to 8 eV, the mean ε₂ of the transitions between bands has a local peak of 5.2 at 5.9 eV. For light polarised across c, the ε₂ of the transitions between bands is already over 1 at 0.3 eV, the lowest energy that is looked at, so no onset is given.", "At 633 nm, depending on the polarisation, it reflects 71% across c and 68% along c, a contrast of 3 points.", "The absorption of a small sphere of it in water has no strong, clear peak between 0.5 and 5 eV, but rises to 99 μm² per μm³ by 5 eV. The sphere's plasmon needs ε₁ near −3.5 and a small ε₂.", "From 6.39 eV to 7.31 eV, ε₁ is negative for one polarisation and positive for another, and that is the widest of several such stretches. But to count as hyperbolic it has to be larger in size than ε₂ in both, and no such range is 0.05 eV wide. Within that stretch it comes nearest at 6.98 eV, where ε is −0.30 + 3.8i across c and 0.30 + 3.7i along c.", "The remaining notes are on the crystal's structure and ground state.", "The magnetic order is undecided, since the lowest states are too close to rank with confidence. DFT often gives a metal weak moments that the real one lacks, so this one's may not be real."]}, "run_times": {"this_property": ["r²SCAN single point with independent-particle optics (10 atoms, 676 k-points, 338-point k-mesh for the optics, 172 bands, k·p interpolation between the k-points, spin-polarised): 3.2 min on 16 vCPUs (Intel Xeon)."]}}